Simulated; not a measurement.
{"formula": "LaAlO3", "space_group": "R-3c", "property": "point defect", "of": {"defect": "Mg on Al's site"}, "method": {"name": "r²SCAN supercell at one k-point, searched from several starting structures in PBEsol, corrected for its size, and set against HSE06's band edges, with the energies of the states that are stable or nearly so from a larger supercell of 200 atoms", "program": "VASP 6.6.1, with our DFT code for the band edges and the permittivity, and pydefect 0.10.1 for the correction", "known_error": "Twenty-four acceptors' levels were 0.26 eV from measured ones on average, and mostly too deep; formation energies were 0.5 eV off for Schottky and Frenkel pairs, nearly all in halides, and a like calculation of neutral oxygen vacancies was 0.8 eV off; those tests had no larger supercell, with which 21 acceptors' error fell from 0.22 to 0.16 eV."}, "notes": ["Charges from +1 to −1 were calculated, in a supercell of 80 atoms whose images lie 10.7 Å apart. There, at one mean-value k-point, away from Γ, VASP relaxed twelve defect structures with PBEsol, and then, with r²SCAN, the best at each charge that the defect held. A relaxation stops, often at its first step in the second functional, once it is predicted to gain under 4 meV more in the first or 8 meV in the second, and that gain is counted. One that runs out of steps may have up to 50 meV left. The size correction (after Kumagai and Oba) uses a static permittivity of 26 to 29 by axis.", "This Mg has no valence electron left to give once the defect's charge is −1, so at +1 the further holes are on the host's atoms. Only the nearest neighbours are listed, so longer bonds may be left out. HSE06 often makes so wide a gap too narrow, by a few tenths of an eV or, in the widest, by over 2 eV, so levels may lie further from one edge or both than is given, and one just inside the true gap may be missed. The edges' error also passes into the formation energies of charged states, and of those with a shallow or localised carrier.", "The remaining notes are on the crystal's structure and ground state.", "The gap in r²SCAN is typically 20 to 30% too narrow, by our tests."], "caution": "Some of these results are doubtful; see the notes after them.", "values": {"host_band_gap_eV": 5.31, "stable_charges": [-1], "further_charges_may_be_stable": true, "transition_levels": [], "formation_energy_with_fermi_level_at_valence_band_top_eV": {"-1": 2.15}, "formation_energy_with_fermi_level_in_mid_gap_eV": -0.5, "growth_for_these_energies": {"favours_the_defect": "most", "chemical_potentials_from_elements_at_0_K_eV": {"Mg": -4.85, "Al": -7.23}, "in_equilibrium_with": ["O₂ gas at 1000 K and 1 bar", "solid La₂O₃ from the Materials Project", "solid MgO from the Materials Project"]}}, "structure": {"cell": {"a": 5.368, "c": 13.11}, "sites": [["La", "6a", 0, 0, 0.25], ["Al", "6b", 0, 0, 0], ["O", "18e", 0.4704, 0, 0.25]], "relaxed_in": "r²SCAN", "starting_structure": "a measured one from the Crystallography Open Database"}, "ground_state": {"method": "r²SCAN", "program": "our DFT code", "energy_above_hull_meV_per_atom": 0, "magnetic_order": "none"}, "notes_on_the_results": {"notes": ["Aligned by the mean electrostatic potential, HSE06's valence-band top lies 0.78 eV below r²SCAN's, and its conduction-band bottom 0.15 eV above r²SCAN's, whose gap is 4.38 eV with the supercell's settings. Unless it is said below, a deep level stays put while those edges move, so its depth changes by that edge's shift.", "With r²SCAN, VASP also relaxed the states that are stable or nearly so in a larger supercell, of 200 atoms whose images lie 14.2 Å apart, and corrected them likewise. That changed their energies by −0.04 eV at +1, −0.01 eV at 0 and −0.01 eV at −1. The results include those changes, while the structures and any other state's energy are the first cell's. Counting from the valence-band top, the first cell alone gave (+1/−1) at 0.18 eV. Not all of that is settled.", "At a charge of −1, it has 6 O at 1.99 Å, where Al had 6 O at 1.90 Å. At a charge of +1, it has 6 O at 1.87 to 2.01 Å, where Al had 6 O at 1.90 Å, and one O atom has moved 1.0 Å off its site, and two O have formed a bond of 1.54 Å.", "Much of the conduction-band bottom lies on La, whose 4f levels r²SCAN misplaces, so the defect's levels are less sure than usual. Not every starting structure settled in the search for a distortion that traps a hole at a charge of −1, so a lower state at a charge of 0 may have been missed.", "These further numbers aren't settled. At a charge of 0 the search for a trapped hole found one that is bound by 0.61 eV, but its atoms hadn't come to rest. The distortion that traps the hole costs 0.85 eV, so that its light would peak at 3.85 eV.", "At a charge of +1, but for the move of the valence-band top to HSE06's, holes are bound hardly more deeply than in the perfect crystal, if at all, and may lie on the host. So that charge isn't counted. Whether a charge more positive than −1 is stable isn't known, since that turns on an energy that this method can't give.", "These numbers aren't settled, and are only for information. With the Fermi level at the valence-band top, the formation energy came out at 1.77 eV at a charge of +1 and 2.11 eV at 0. Counted from the valence-band top, the runs put the level (+1/−1) at 0.19 eV.", "O₂ is taken as no richer than at 1000 K and 1 bar, and all else is at 0 K. With the Fermi level less than 3.16 eV below the conduction-band bottom its energy is below zero, so it would form until it had pushed the Fermi level back."]}, "run_times": {"this_property": ["Our DFT code, r²SCAN single point (10 atoms, 108 k-points): 4 s on 4 vCPUs (AMD EPYC).", "Our DFT code, HSE06 single point with band energies (10 atoms, 4×4×4 k-mesh, bands at 1 k-point): 13 s on 16 vCPUs (AMD EPYC).", "Our DFT code, r²SCAN single point with band energies (10 atoms, 6×6×6 k-mesh, bands at 4 k-points): 5 s on 4 vCPUs (AMD EPYC).", "Our DFT code, r²SCAN DFPT Γ-point phonons, permittivity and Born charges with their ground state (10 atoms, 108 k-points, further k-points of its own for the field's response): 20 s on 16 vCPUs (Intel Xeon).", "pydefect, finite-size charge corrections, 17 runs: 2 to 4 s each on 4 vCPUs, summing to 46 s.", "Its runs, timed or not, include those on the perfect crystal, and any on an element, but not those behind its hull of competing phases."]}}